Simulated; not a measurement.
{"formula": "Ag3Cl2F", "space_group": "I4/mmm", "property": "spin–orbit splittings at the band edges", "method": {"name": "r²SCAN with spin–orbit coupling", "program": "dft", "known_error": "In our tests on 11 semiconductors with no atom heavier than tellurium, r²SCAN's split-off energies were typically 5% under the measured ones (in Carrier and Wei, arXiv:cond-mat/0403409), while its gaps are usually too narrow, and its spin splittings have had only one test against measurement (Sakano et al., arXiv:1205.3005)."}, "notes": ["The bands, and so the gap, were made self-consistent with spin–orbit coupling, with no atom moved.", "The crystal has an inversion, which with time reversal keeps every level twofold, so no band's spins are split.", "Coordinates of k are in the reciprocal axes of the conventional cell.", "The remaining notes are on the crystal's structure and ground state.", "r²SCAN puts Cu's and Ag's filled d levels too high, so such a compound's gap is typically 1 to 2 eV too narrow, and can close."], "structure": {"cell": {"a": 3.843, "c": 15.645}, "sites": [["Ag", "2a", 0, 0, 0], ["Ag", "4e", 0, 0, 0.3487], ["Cl", "4e", 0, 0, 0.1629], ["F", "2b", 0, 0, 0.5]], "relaxed_in": "r²SCAN", "starting_structure": "a calculated one, made by putting other elements into a structure from the Materials Project or the Crystallography Open Database and relaxing it with the learned potential PET-OMat"}, "values": {"r²SCAN_gap_without_the_coupling_eV": 1.12, "r²SCAN_gap_with_the_coupling_eV": 1.09, "valence_top_at": "zone-boundary point k = (0.5, 0, 0.5)", "conduction_bottom_at": "Γ", "valence_spin_splitting_meV": 0, "valence_spin_splitting_coefficient_α_eV_Å": 0, "conduction_spin_splitting_meV": 0, "conduction_spin_splitting_coefficient_α_eV_Å": 0}, "ground_state": {"method": "r²SCAN", "program": "dft", "energy_above_hull_meV_per_atom": 15, "magnetic_order": "none"}, "notes_on_the_results": {"notes": ["Without the coupling, the valence edge at the zone-boundary point k = (0.5, 0, 0.5) has three levels within 157 meV. With it, the second pair of levels there lies 61 meV lower than the first, and the third 162 meV lower. The closest fit to one threefold level has a split-off energy of 33 meV. That doesn't count as a value, since unrelated levels can fit so small an energy by chance.", "Without the coupling, the conduction edge isn't a threefold level that lies clear of the other bands, so it gets no split-off energy."]}, "run_times": {"this_property": ["r²SCAN+SOC single point with band energies (6 atoms, 72 k-points, with a search for the band edges over many further k-points): 3 s on 16 vCPUs (AMD EPYC)."]}}